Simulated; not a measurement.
{"formula": "Li2Ag2Al", "space_group": "C2/m", "property": "optical response and colour of a metal", "method": {"name": "r²SCAN", "program": "dft", "known_error": "In our tests on 21 metals, its reflectance near 633 nm missed the measured one by 4 percentage points in the median, but by 19 to 28 in copper, TiN and AuAl₂, and in an earlier test by 38 in VN."}, "notes": ["The spectrum is that of independent particles, without local fields or spin–orbit coupling. The free electrons' damping isn't calculated, but taken as 0.1 eV. The transitions between bands are smeared by 0.1 eV, and their lifetimes, which would smooth peaks and dips, are left out.", "A reflectance is a flat surface's at normal incidence, and the colour is that of its mirror reflection in daylight. They and ε are means over polarisations. The film is free-standing and has that mean ε, and the sunlight is AM1.5G. The sphere is far smaller than the wavelength, and a value for a range is a mean over photon energy.", "r²SCAN puts the filled d bands of Ag too high, so any transitions from them begin too low, in a true metal by some tenths of an eV.", "The lowest plasmon is taken as the first energy at which ε₁ rises through zero with an ε₂ under 2, or under 5 if that zero is sharp. The strongest peak of energy loss can lie far higher. Over 8 eV ε₁ often grazes zero, so the plasmon can be many eV wide, and another zero could have counted. Its energy hasn't been tested against measurement."], "values": {"unscreened_plasma_energy_of_free_electrons_eV": 7.68, "least_unscreened_plasma_energy_over_polarisations_eV": 6.38, "polarisation_of_plasmon_and_onset": "in the direction in which the crystal conducts best", "lowest_plasmon_eV": 9.04, "interband_onset_eV": null, "reflectance_percent": {"450 nm": 77, "550 nm": 84, "633 nm": 84, "650 nm": 84}, "permittivity_at_633_nm": {"ε1": -16, "ε2": 7.5}, "interband_ε2": {"0.5 eV": 28, "0.75 eV": 14, "1 eV": 8.5, "1.25 eV": 6.8, "1.5 eV": 6.6, "2 eV": 6.0, "3 eV": 1.7, "5 eV": 4.6}, "plasmonic_quality_−ε1/ε2_at_633_nm": 2.1, "colour_CIELAB": {"L*": 93, "a*": -3, "b*": 6, "C*": 7}, "sunlight_absorbed_by_an_opaque_piece_percent": 18, "daylight_through_a_10_nm_film_percent": 48, "width_of_hyperbolic_range_eV": 0.0, "absorption_of_a_small_sphere_in_water_um2_per_um3": {"400 to 700 nm": 48, "700 to 1350 nm": 2.8}, "mean_interband_ε2_from_800_to_2500_nm": 11}, "structure": {"cell": {"a": 7.624, "b": 4.427, "c": 5.278, "beta": 118.34}, "sites": [["Li", "4i", 0.2027, 0, 0.6073], ["Ag", "4i", 0.3968, 0, 0.1903], ["Al", "2a", 0, 0, 0]], "relaxed_in": "r²SCAN", "starting_structure": "a calculated one from the Alexandria database"}, "ground_state": {"method": "r²SCAN", "program": "dft", "energy_above_hull_meV_per_atom": 10, "magnetic_order": "none"}, "notes_on_the_results": {"notes": ["The free electrons' plasma energy is 7.68 eV (8.3 along b, 8.2 along a and 6.4 perpendicular to the ab plane). The plasmon is given for light polarised in the direction in which the crystal conducts best. That polarisation's ε₁ first rises through zero at 3.20 eV, but with an ε₂ of 2.7 that is too damped to count as a plasmon. With such a loss a zero counts only if its width is under a fifth of its energy, and this one's width is 0.67 eV. The lowest zero that is sharp, or has little loss, is the plasmon at 9.04 eV.", "Up to 8 eV, the mean ε₂ of the transitions between bands has local peaks of 9.5 at 1.8 eV and 8.6 at 4.0 eV. For light polarised in the direction in which the crystal conducts best, the ε₂ of the transitions between bands is already over 1 at 0.3 eV, the lowest energy that is looked at, so no onset is given. A clear window, in which it stays under 1 just above the plasmon, is looked for only where the plasmon lies under 5 eV.", "At 633 nm, by axis, ε is −16 + 4.1i at 7° from a, −16 + 4.0i along b and −16 + 14i nearly perpendicular to the ab plane. Depending on the polarisation, the reflectance runs from 74 to 90%, a contrast of 16 points.", "Between 0.5 and 5 eV, a small sphere of it in water absorbs with its most prominent peak at 2.88 eV, where its cross-section for each volume is 205 μm² per μm³ and ε is −3.5 + 1.1i for the polarisation that absorbs most. The sphere's plasmon needs ε₁ near −3.5 and a small ε₂.", "From 3.82 eV to 3.92 eV, ε₁ is negative for one polarisation and positive for another, and that is the widest of several such stretches. But to count as hyperbolic it has to be larger in size than ε₂ in both, and no such range is 0.05 eV wide. Within that stretch it comes nearest at 3.88 eV, where ε is −0.53 + 8.6i at 40° from c and 0.44 + 8.3i at 12° from a.", "The remaining notes are on the crystal's structure and ground state.", "The crystal's structure is within 0.1 Å of space group R-3m."]}, "run_times": {"this_property": ["r²SCAN single point with independent-particle optics (5 atoms, 800 k-points, 50 bands, k·p interpolation between the k-points): 43 s on 4 vCPUs (Intel Xeon)."]}}